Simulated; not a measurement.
{"formula": "BaTeS3", "space_group": "Pna2_1", "property": "large polarons", "method": {"name": "r²SCAN+rVV10, by Fröhlich's model and Feynman's solution of it, from the band masses, the Born charges and the vibrations at Γ, with the response to a field in r²SCAN", "program": "dft", "known_error": "In our tests on six simple semiconductors and halides, the electrons' coupling lay within 20% of the value that follows from measurements in five (listed by Devreese, arXiv:cond-mat/0004497) and was half of it in CuCl (whose measured phonon we took from memory), and holes, edges of d or f bands and compounds of Pb, Bi or Po weren't tested."}, "notes": ["Spin–orbit coupling is left out. Where an edge is made of the levels of Te, other than s levels, it can change that carrier's mass severalfold, and the other values change with the mass.", "Masses are in electron masses, at the polar phonons' energy from each band edge, and α is the Fröhlich coupling. The model leaves out short-range forces, which can trap a carrier whatever its α.", "The remaining notes are on the crystal's structure and ground state.", "The gap in r²SCAN+rVV10 is typically 20 to 30% too narrow, by our tests.", "With spin–orbit coupling a gap in r²SCAN+rVV10 is usually too narrow, so it needn't be nearer the real one than the gap without."], "caution": "The crystal's structure or ground state is in some doubt; see the notes after the results.", "values": {"electron_frohlich_coupling": 1.16, "electron_polaron_binding_meV": 31, "electron_polaron_mass_m_e": 0.56, "hole_frohlich_coupling": 1.13, "hole_polaron_binding_meV": 30, "hole_polaron_mass_m_e": 0.51, "mean_longitudinal_polar_phonon_meV": 26}, "structure": {"cell": {"a": 7.886, "b": 6.919, "c": 10.451}, "sites": [["Ba", "4a", 0.1011, 0.041, 0], ["Te", "4a", 0.0539, 0.5334, 0.2191], ["S", "4a", 0.0012, 0.4054, 0.5002], ["S", "4a", 0.181, 0.8244, 0.2909], ["S", "4a", 0.2003, 0.8348, 0.7032]], "relaxed_in": "r²SCAN+rVV10", "starting_structure": "a calculated one from the Alexandria database"}, "ground_state": {"method": "r²SCAN+rVV10", "program": "dft", "energy_above_hull_meV_per_atom": 12, "magnetic_order": "none"}, "notes_on_the_results": {"notes": ["ε∞ is 6.58 and ε₀ is 12.5, and 1/ε∞ − 1/ε₀, as a mean over directions, is 0.0719. The longitudinal polar modes that screen most lie between 11 and 45 meV. One mean stands for them only roughly.", "Electrons, at Γ: the conductivity mass is 0.45, and α uses ⟨√m⟩² = 0.47. Summed over the polar modes, α is 1.16, and with a mean phonon of 26 meV the length √(ħ/2mω) is 17.5 Å. The polaron is bound by 30.9 meV, and its mass is 0.56.", "Holes, at Γ: the conductivity mass is 0.41, and α uses ⟨√m⟩² = 0.45. Summed over the polar modes, α is 1.13, and with a mean phonon of 26 meV the length √(ħ/2mω) is 18.0 Å. The polaron is bound by 30.3 meV, and its mass is 0.51. With the band's anisotropy, the coupling is taken to add to the polaron's mass as α = 1.25 would in a round band. By direction and band, the masses run from about 0.26 to 1.0 or more, so one mass stands for them only roughly.", "The remaining notes are on the crystal's structure and ground state.", "The crystal lies 12 meV per atom above another structure of this formula, one from the Materials Project in space group Pnma."]}, "run_times": {"this_property": ["r²SCAN+rVV10 finite-difference Γ-point phonons with their ground state (20 atoms, 24 k-points): 4.2 min on 16 vCPUs (Intel Xeon).", "r²SCAN DFPT permittivity and Born charges with their ground state (20 atoms, 24 k-points, 120-point k-mesh for the density and further k-points of its own for the field's response): 3.6 min on 16 vCPUs (Intel Xeon).", "r²SCAN+rVV10 single point with band energies, 3 runs (20 atoms, 24 k-points): from 7 s (bands at 10 k-points) to 44 s (bands at 56 k-points) on 16 vCPUs, summing to 61 s.", "r²SCAN+rVV10 single point with band energies (20 atoms, 24 k-points, bands at 4 k-points): 31 s on 4 vCPUs (Intel Xeon).", "Together these used 2.4 vCPU-hours."]}}